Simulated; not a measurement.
{"formula": "Fe3Rh4Ga", "space_group": "P4/mmm", "property": "magnetic moments under pressure", "method": {"name": "r²SCAN, from cells of slightly less and more volume with the shape and atoms relaxed, at 0 K", "program": "dft", "known_error": "In our tests of r²SCAN on three strongly magnetic metals, the net moment's fall with pressure was within 12% of the measured one in two of them, but three times too small in YFe₂, and in 29 crystals whose d ln m/d ln V was 1 or more, another meta-GGA found no magnetic order in half, and typically differed by a factor of two in the rest."}, "notes": ["The remaining notes are on the crystal's structure and ground state.", "r²SCAN puts the magnetic metals Cr, Fe and Co too low in energy beside many of their compounds, so one that has been made can seem unstable, most of all where that element is among its competing phases.", "r²SCAN can give a metal moments that are too large, or that the real one lacks, and can choose the wrong order."], "caution": "The crystal's structure or ground state is in some doubt; see the notes after the results.", "values": {"log_moment_slope_with_log_volume": 0.28, "hydrostatic_bulk_modulus_GPa": 215}, "structure": {"cell": {"a": 4.231, "c": 5.983}, "sites": [["Fe", "1a", 0, 0, 0], ["Fe", "1b", 0, 0, 0.5], ["Fe", "1c", 0.5, 0.5, 0], ["Rh", "4i", 0, 0.5, 0.2502], ["Ga", "1d", 0.5, 0.5, 0.5]], "relaxed_in": "r²SCAN", "starting_structure": "a calculated one from the Alexandria database"}, "ground_state": {"method": "r²SCAN", "program": "dft", "energy_above_hull_meV_per_atom": 1, "magnetic_order": "ferromagnetic"}, "notes_on_the_results": {"notes": ["With 2% less and more volume (steps of 0.02 in ln V), and the shape and atoms relaxed, in the same magnetic order, the pressure changes by +4.52 and −4.10 GPa, which is a bulk modulus of 215 GPa. Each 1% of volume changes a by 0.34% and c by 0.32%.", "The integral of the spin density's size, which is 1.77 μB per atom, changes by −0.54% when squeezed and by +0.58% when stretched, so d ln m/d ln V is 0.28. The net moment changes by −0.041 and +0.046 μB per formula unit.", "The remaining notes are on the crystal's structure and ground state.", "The ground state leaves out spin–orbit coupling, which is strong on Rh, and can change or remove the moments, and with them the order and any gap."]}, "run_times": {"this_property": ["r²SCAN relaxation in a fixed cell, 7 runs (8 atoms, 810 k-points, spin-polarised): from 12 s (1 step) to 18 s (3 steps) on 16 vCPUs (AMD EPYC), summing to 1.8 min."]}}